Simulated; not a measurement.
{"formula": "MgZnSi2As4", "space_group": "I-4", "property": "infrared spectrum", "method": {"name": "r²SCAN, from the harmonic vibrations at Γ and the Born charges", "program": "dft", "known_error": "In our tests of r²SCAN on 200 measured infrared and Raman lines of 41 crystals, half of the frequencies were within 1.6% and nine in ten within 7%, soft ones worst, but no intensity was compared with a measurement."}, "notes": ["By symmetry, the optical modes are 3A, seen in Raman spectra alone; and 6B + 6E, seen in both Raman and infrared spectra.", "Only a few kinds of bond are examined in naming a mode's motion, so it may also stretch others.", "The lines are at their harmonic, transverse frequencies. Stability away from Γ wasn't calculated. Intensities are areas, averaged over directions and for a mole of the formula as it's written. A relative one has the largest as 100, and is null where symmetry forbids the line. Brackets give the direction of the field that is absorbed. Only the main shares of the kinetic energy are given.", "The remaining notes are on the crystal's structure and ground state.", "The gap in r²SCAN is typically 20 to 30% too narrow, by our tests."], "values": {"infrared_active_lines": 12, "strongest_line_cm-1": 392, "its_intensity_km_per_mol": 802, "total_intensity_km_per_mol": 2050, "highest_polar_longitudinal_frequency_cm-1": 408, "lines": [{"frequency_cm-1": 80, "symmetry": "E (⊥ c)", "relative_intensity": 0, "raman_active": true, "kinetic_energy": "As 60%, Zn 26%"}, {"frequency_cm-1": 108, "symmetry": "B (∥ c)", "relative_intensity": 0, "raman_active": true, "kinetic_energy": "Zn 53%, As 35%"}, {"frequency_cm-1": 132, "symmetry": "B (∥ c)", "relative_intensity": 0, "raman_active": true, "kinetic_energy": "As 63%, Mg 26%"}, {"frequency_cm-1": 136, "symmetry": "E (⊥ c)", "relative_intensity": 2, "raman_active": true, "kinetic_energy": "As 71%, Si 16%"}, {"frequency_cm-1": 186, "symmetry": "A", "relative_intensity": null, "raman_active": true, "kinetic_energy": "As 100%"}, {"frequency_cm-1": 197, "symmetry": "A", "relative_intensity": null, "raman_active": true, "kinetic_energy": "As 100%"}, {"frequency_cm-1": 201, "symmetry": "E (⊥ c)", "relative_intensity": 22, "raman_active": true, "kinetic_energy": "Zn 49%, As 47%", "motion": "stretches Zn–As"}, {"frequency_cm-1": 221, "symmetry": "A", "relative_intensity": null, "raman_active": true, "kinetic_energy": "As 100%"}, {"frequency_cm-1": 223, "symmetry": "B (∥ c)", "relative_intensity": 8, "raman_active": true, "kinetic_energy": "As 68%, Zn 31%", "motion": "stretches Zn–As"}, {"frequency_cm-1": 307, "symmetry": "B (∥ c)", "relative_intensity": 18, "raman_active": true, "kinetic_energy": "Mg 66%, As 34%"}, {"frequency_cm-1": 307, "symmetry": "E (⊥ c)", "relative_intensity": 34, "raman_active": true, "kinetic_energy": "Mg 79%, As 18%"}, {"frequency_cm-1": 368, "symmetry": "B (∥ c)", "relative_intensity": 46, "raman_active": true, "kinetic_energy": "Si 72%, As 27%", "motion": "stretches Si–As"}, {"frequency_cm-1": 371, "symmetry": "E (⊥ c)", "relative_intensity": 16, "raman_active": true, "kinetic_energy": "Si 82%, As 17%", "motion": "stretches Si–As"}, {"frequency_cm-1": 392, "symmetry": "E (⊥ c)", "relative_intensity": 100, "raman_active": true, "kinetic_energy": "Si 80%, As 20%", "motion": "stretches Si–As"}, {"frequency_cm-1": 392, "symmetry": "B (∥ c)", "relative_intensity": 10, "raman_active": true, "kinetic_energy": "Si 91%", "motion": "stretches Si–As"}]}, "structure": {"cell": {"a": 5.742, "c": 10.893}, "sites": [["Mg", "2a", 0, 0, 0], ["Zn", "2c", 0, 0.5, 0.25], ["Si", "2b", 0, 0, 0.5], ["Si", "2d", 0, 0.5, 0.75], ["As", "8g", 0.2253, 0.2425, 0.6282]], "relaxed_in": "r²SCAN", "starting_structure": "a calculated one from the Open Quantum Materials Database"}, "ground_state": {"method": "r²SCAN", "program": "dft", "energy_above_hull_meV_per_atom": 14, "magnetic_order": "none"}, "notes_on_the_results": {"notes": ["The Born charges, as means over directions and each element's atoms, are 1.84 for Mg, 1.95 for Zn, 2.00 for Si and −1.95 for As. A line's dipole needn't follow from the mean Born charges, since their principal values run from 1.50 to 2.18 for Zn and from 1.73 to 2.48 for Si."]}, "run_times": {"this_property": ["r²SCAN DFPT Γ-point phonons, permittivity and Born charges with their ground state (8 atoms, 128 k-points, further k-points of its own for the field's response): 58 s on 16 vCPUs (AMD EPYC)."]}}